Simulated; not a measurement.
{"formula": "K4Au2IBr", "space_group": "P2/m", "property": "effective masses", "method": {"name": "r²SCAN+rVV10 without spin–orbit coupling or phonons, as the bare bands' conductivity masses, averaged over each edge's carriers at 300 K", "program": "The DFT code and BoltzTraP2 26.3.1", "known_error": "We have no test on bands as narrow as its holes', whose masses depend strongly on the functional, and whose real carriers often hop as small polarons, while in our tests the electrons' masses of 12 semiconductors were 8% off HSE06's."}, "notes": ["A carrier's mass is the harmonic mean over directions.", "The distance to the next band is the least at one k-point, among the states within 0.1 eV of the edge.", "Spin–orbit coupling on its heavy atoms can change the masses markedly.", "Coordinates of k are in the reciprocal axes of the conventional cell.", "The remaining notes are on the crystal's structure and ground state.", "In our tests on compounds of Rh, Ir, Pd, Pt or Au with oxygen or a halogen, the gap in r²SCAN+rVV10 was typically 30 to 50% narrower than HSE06's, which may itself be too wide."], "structure": {"cell": {"a": 8.166, "b": 4.712, "c": 8.226, "beta": 109.3}, "sites": [["K", "2m", 0.2618, 0, 0.7578], ["K", "2n", 0.2585, 0.5, 0.2488], ["Au", "1a", 0, 0, 0], ["Au", "1e", 0.5, 0.5, 0], ["I", "1f", 0, 0.5, 0.5], ["Br", "1g", 0.5, 0, 0.5]], "relaxed_in": "r²SCAN+rVV10", "starting_structure": "a calculated one from the Alexandria database"}, "values": {"electron_mass_mₑ": 0.52, "electron_masses_by_direction_mₑ": {"along b": 0.37, "at 2° from a": 0.49, "at 2° from the normal to the ab plane": 0.99}, "electron_density_of_states_mass_mₑ": 0.61, "effective_density_of_conduction_states_at_300_K_per_cm3": 1.2e+19, "conduction_bottom_at": "zone-boundary point k = (0.5, 0.5, 0)", "distance_to_the_next_conduction_band_eV": 0.12, "hole_mass_mₑ": 3.5, "hole_masses_by_direction_mₑ": {"along b": 1.9, "at 14° from [10−1]": 4.3, "at 14° from [101]": 9.2}, "hole_density_of_states_mass_mₑ": 4.1, "effective_density_of_valence_states_at_300_K_per_cm3": 2.1e+20, "valence_top_at": "zone-boundary point k = (0.5, 0.5, 0)", "distance_to_the_next_valence_band_eV": 0.22}, "ground_state": {"method": "r²SCAN+rVV10", "program": "dft", "energy_above_hull_meV_per_atom": 78, "magnetic_order": "none"}, "run_times": {"this_property": ["r²SCAN+rVV10 single point with band energies (8 atoms, 32 k-points, bands at 52 k-points): 29 s on 4 vCPUs (Intel Xeon).", "r²SCAN+rVV10 single point with band energies, 5 runs (8 atoms, 32 k-points): from 9 s (bands at 320 k-points) to 18 s (bands at 272 k-points) on 16 vCPUs, summing to 68 s.", "BoltzTraP2, band interpolation and Boltzmann transport (8 atoms, 4 bands, 804 irreducible k-points): 22 s on 4 vCPUs (AMD EPYC).", "Together these used 22 vCPU-minutes."]}}